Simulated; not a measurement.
{"material": "amorphous SiO₂/largely crystalline HfO₂ with an oxide layer of 50% La and 50% Y", "family": "dipole layers between amorphous silica and largely crystalline hafnia", "design": {"dopant": "Y", "codopant": "La", "share": 50}, "added_cations_1e14_per_cm2": {"La": 3.63, "Y": 3.63}, "method": "Learned potentials made this structure. NEP89 quenched the two films, and PET-MAD relaxed them, and then, with every mass set to 25 u, melted the middle of the stack at 5000 K, held it at 3200 K for 4.5 ps, cooled it to 1400 K in 9 ps and then to 100 K, and relaxed it. r²SCAN at 500 eV (PAW, Γ point, dipole correction) then relaxed it for up to 12 steps, towards 0.12 eV/Å. Atoms tagged 0 stayed where the potentials put them, and those tagged 2 moved as one body. The undoped stacks' and crystalline oxides' values were calculated beforehand in the DFT code, with the same PAW files. A threshold shift is the vacuum step of a blank, which is the same stack with a layer of HfO₂, less this stack's.", "check_against_measurements": "This method missed its check: for six elements, differences between mean shifts were 0.32 V off, where 0.25 was allowed and predicting no change gives 0.44. That supports a large change's direction, and not its size. The other quantities are unchecked. Measured with Y alone, in other stacks: −0.14 V for 0.1 nm of its oxide, and −0.22 V for 0.7 nm (Zheng et al., IEEE Transactions on Electron Devices, 2022).", "limits": "There is no silicon channel, gate metal or fixed charge, and the layer was put at the interface by hand. The potentials have no explicit long-range electrostatics. PET-MAD's energies favour large dipoles more than r²SCAN's do, so it probably exaggerates differences between layers. The slab's free faces can set its gap. The melt's height is fixed by an assumed volume for each oxide, which the added thickness mostly repeats.", "note": "This is one small glass. Its step scatters from glass to glass by 0.6 to 1.2 V, depending on the layer, so only the mean of many is a prediction. A state's shares are as the DFT code divides it among the atoms, and another division would give other shares.", "zero_of_the_shifts": "The blank only adds HfO₂ to HfO₂, which should shift nothing, yet its vacuum step lies 0.26 ± 0.05 V from that of the stack with no layer, for an unknown cause. So the zero of these shifts is unsure by about that much, and those from the blank were mostly more negative than the measured ones.", "threshold_shift_of_all_cells_V": {"mean": -0.47, "standard_error": 0.073, "cells": 127, "mean_from_the_stack_with_no_layer": -0.209}, "r2SCAN": {"vacuum_step_hafnia_less_silica_eV": 0.843, "slab_gap_eV": 2.934, "highest_filled_state_shares": {"O": 0.95, "Si": 0.0, "Hf": 0.05, "Y": 0.0, "La": 0.0}, "lowest_empty_state_shares": {"O": 0.64, "Si": 0.33, "Hf": 0.01, "Y": 0.0, "La": 0.02}, "threshold_shift_V": -2.487, "largest_force_left_eV_per_angstrom": 0.071, "dopants": {"La": {"effective_coordination_number": 5.21, "oxygen_bond_angstrom": 2.409, "share_of_its_oxygens_on_Si": 0.43, "share_of_its_oxygens_on_Hf": 0.67}, "Y": {"effective_coordination_number": 5.56, "oxygen_bond_angstrom": 2.286, "share_of_its_oxygens_on_Si": 0.33, "share_of_its_oxygens_on_Hf": 0.71}}, "Si_O_Si_bridges": 42, "oxygens_on_one_Si": 11, "O_O_bonds": 0}, "structure_from_the_learned_potentials": {"cell_angstrom": [10.5, 10.5, 29.0], "elements": "O Si Si O O Si Si O O Si O O Si O O O O O Si O O O O O O O O O Si O O Si O O O Si Si O O O Si O O O Si O O Si O O Si Si Si O Si O O O O Si O O Si Si Si O Si Si O O O O O O Hf O Hf Hf O O O O Hf Hf O Hf O O O O O O Hf Hf O O Hf Hf O O Hf O O Hf Hf O O O O Hf Hf O O Hf O O Hf O O O O O Hf O O Hf O Hf O Hf O O O O Hf O O O Hf O O O O Hf O O O O O O O Y O La O Y O La Y O O Y La La", "tags": "01110100000101101000111101010101000000001111011110100011100101011101100111221122212122111222121122112212222111121121112212121211122222121122112111111111111111111111", "positions_angstrom": [[0.079, 10.281, 7.463], [4.112, 0.034, 12.331], [6.404, 6.566, 12.181], [1.079, 3.627, 9.582], [1.404, 2.57, 7.259], [7.035, 2.805, 8.859], [5.028, 10.358, 6.827], [2.867, 2.865, 5.149], [10.083, 4.404, 7.483], [9.795, 4.608, 5.871], [2.537, 8.238, 8.231], [5.792, 1.968, 9.408], [1.362, 2.436, 5.638], [8.584, 9.033, 11.935], [4.221, 0.303, 10.735], [9.0, 10.304, 5.304], [6.789, 7.615, 10.917], [5.268, 10.115, 8.406], [1.043, 3.939, 8.059], [8.203, 4.44, 5.52], [8.652, 9.206, 9.24], [7.672, 6.023, 13.024], [1.606, 1.67, 11.052], [0.98, 9.456, 9.831], [4.459, 1.349, 6.524], [0.128, 0.03, 12.094], [0.972, 0.906, 5.247], [3.426, 3.595, 11.066], [0.024, 10.211, 5.826], [1.12, 4.544, 11.825], [4.045, 9.175, 6.294], [5.938, 9.758, 14.472], [6.815, 3.069, 7.303], [0.403, 8.743, 5.304], [2.076, 5.134, 7.664], [9.358, 0.05, 8.515], [3.682, 5.298, 7.886], [0.218, 3.483, 5.111], [10.279, 6.094, 5.421], [7.656, 1.917, 5.184], [4.155, 5.063, 10.94], [1.185, 7.076, 12.898], [5.202, 0.344, 18.024], [2.968, 9.481, 12.685], [0.621, 7.326, 6.044], [5.678, 5.221, 11.462], [6.005, 0.763, 15.187], [5.492, 0.409, 9.776], [6.774, 10.293, 10.5], [2.228, 7.192, 5.834], [9.212, 10.173, 12.893], [4.264, 2.882, 5.995], [7.805, 0.562, 6.049], [8.265, 0.832, 7.594], [0.64, 0.377, 10.608], [3.72, 1.437, 13.084], [7.984, 3.4, 9.904], [6.435, 10.212, 6.045], [4.238, 3.925, 7.252], [1.504, 6.19, 11.638], [4.31, 6.599, 7.133], [1.081, 6.821, 10.145], [3.308, 7.849, 6.843], [1.818, 3.307, 10.959], [1.118, 7.987, 8.974], [9.932, 1.0, 9.692], [7.058, 3.302, 5.732], [7.69, 8.965, 10.603], [4.177, 5.416, 9.385], [5.545, 3.432, 5.116], [0.199, 7.421, 7.629], [8.409, 1.039, 13.128], [7.326, 9.066, 14.729], [6.684, 2.849, 18.809], [4.211, 3.806, 22.363], [0.329, 3.808, 23.838], [5.116, 9.126, 19.553], [5.351, 5.596, 19.804], [5.626, 5.561, 21.881], [3.096, 5.556, 22.075], [2.771, 0.304, 23.886], [7.461, 5.606, 16.006], [6.874, 2.055, 23.464], [3.183, 4.799, 17.206], [8.348, 5.556, 22.076], [6.875, 9.054, 23.464], [2.379, 0.13, 18.146], [3.443, 2.83, 18.069], [4.16, 3.801, 15.617], [8.02, 7.304, 23.888], [5.58, 3.809, 23.836], [5.624, 2.058, 21.878], [3.86, 9.933, 16.831], [1.626, 9.053, 23.465], [10.463, 6.175, 15.446], [9.58, 7.225, 20.125], [1.625, 5.554, 23.466], [4.212, 7.306, 22.365], [4.46, 7.301, 20.272], [0.573, 1.727, 18.901], [1.625, 2.055, 23.464], [0.329, 0.308, 23.837], [9.512, 5.298, 17.884], [9.462, 3.806, 22.364], [9.461, 7.307, 22.364], [0.329, 7.31, 23.84], [0.374, 2.059, 21.88], [0.366, 1.275, 15.939], [9.562, 0.109, 20.251], [10.479, 5.534, 19.654], [7.48, 4.615, 17.796], [3.098, 9.055, 22.076], [0.525, 9.0, 18.826], [4.717, 2.209, 14.646], [8.021, 0.304, 23.886], [4.419, 3.869, 20.247], [8.865, 8.942, 18.815], [9.559, 3.874, 20.228], [2.77, 7.302, 23.888], [3.097, 2.057, 22.075], [6.1, 3.488, 13.897], [8.347, 9.056, 22.076], [10.069, 4.324, 16.03], [2.771, 3.805, 23.889], [3.327, 6.241, 15.763], [9.461, 0.306, 22.363], [6.948, 8.683, 19.211], [4.891, 2.074, 19.273], [9.818, 9.564, 14.269], [4.21, 0.306, 22.363], [5.579, 0.31, 23.836], [0.376, 5.56, 21.881], [8.347, 2.057, 22.074], [5.578, 7.309, 23.839], [1.092, 0.007, 19.826], [0.376, 9.059, 21.88], [9.237, 8.168, 17.006], [7.236, 5.641, 19.423], [6.876, 5.554, 23.465], [5.626, 9.059, 21.881], [8.7, 3.049, 17.096], [4.21, 0.369, 20.29], [8.021, 3.804, 23.888], [1.749, 1.858, 17.269], [5.179, 5.168, 17.754], [5.285, 6.972, 13.315], [8.496, 0.239, 17.912], [4.712, 8.991, 15.18], [2.16, 9.004, 15.543], [3.982, 8.418, 18.036], [3.18, 1.185, 15.763], [8.704, 7.379, 15.004], [3.182, 6.13, 11.685], [1.5, 0.282, 14.21], [1.437, 3.796, 16.533], [8.826, 1.98, 19.274], [1.782, 5.699, 18.524], [8.541, 0.903, 15.788], [3.116, 7.625, 13.956], [5.551, 10.028, 12.903], [9.385, 3.488, 14.374], [5.539, 5.418, 15.026], [8.065, 3.483, 12.637], [1.107, 7.602, 17.045]]}, "structure_after_r2SCAN": {"cell_angstrom": [10.5, 10.5, 29.0], "elements": "O Si Si O O Si Si O O Si O O Si O O O O O Si O O O O O O O O O Si O O Si O O O Si Si O O O Si O O O Si O O Si O O Si Si Si O Si O O O O Si O O Si Si Si O Si Si O O O O O O Hf O Hf Hf O O O O Hf Hf O Hf O O O O O O Hf Hf O O Hf Hf O O Hf O O Hf Hf O O O O Hf Hf O O Hf O O Hf O O O O O Hf O O Hf O Hf O Hf O O O O Hf O O O Hf O O O O Hf O O O O O O O Y O La O Y O La Y O O Y La La", "tags": "01110100000101101000111101010101000000001111011110100011100101011101100111221122212122111222121122112212222111121121112212121211122222121122112111111111111111111111", "positions_angstrom": [[0.079, 10.281, 7.463], [4.094, 0.113, 12.309], [6.416, 6.614, 12.17], [1.092, 3.641, 9.581], [1.404, 2.57, 7.259], [7.001, 2.87, 8.874], [5.028, 10.358, 6.827], [2.867, 2.865, 5.149], [10.083, 4.404, 7.483], [9.795, 4.608, 5.871], [2.537, 8.238, 8.231], [5.786, 1.985, 9.384], [1.362, 2.436, 5.638], [8.585, 9.084, 11.92], [4.214, 0.347, 10.703], [9.0, 10.304, 5.304], [6.767, 7.666, 10.894], [5.268, 10.115, 8.406], [1.043, 3.939, 8.059], [8.203, 4.44, 5.52], [8.656, 9.212, 9.228], [7.724, 6.103, 12.951], [1.64, 1.68, 11.007], [0.982, 9.456, 9.821], [4.459, 1.349, 6.524], [0.12, 0.082, 12.064], [0.972, 0.906, 5.247], [3.471, 3.61, 11.016], [0.024, 10.211, 5.826], [1.183, 4.543, 11.828], [4.045, 9.175, 6.294], [5.948, 9.862, 14.425], [6.815, 3.069, 7.303], [0.403, 8.743, 5.304], [2.076, 5.134, 7.664], [9.358, 0.05, 8.515], [3.682, 5.298, 7.886], [0.218, 3.483, 5.111], [10.279, 6.094, 5.421], [7.656, 1.917, 5.184], [4.194, 5.083, 10.922], [1.216, 7.094, 12.872], [5.216, 0.443, 17.978], [2.96, 9.548, 12.652], [0.621, 7.326, 6.044], [5.712, 5.255, 11.44], [5.995, 0.863, 15.145], [5.495, 0.428, 9.768], [6.801, 10.343, 10.467], [2.228, 7.192, 5.834], [9.2, 10.241, 12.874], [4.264, 2.882, 5.995], [7.805, 0.562, 6.049], [8.265, 0.832, 7.594], [0.656, 0.392, 10.592], [3.703, 1.528, 13.039], [7.952, 3.496, 9.894], [6.435, 10.212, 6.045], [4.238, 3.925, 7.252], [1.542, 6.195, 11.633], [4.31, 6.599, 7.133], [1.098, 6.808, 10.128], [3.308, 7.849, 6.843], [1.863, 3.315, 10.946], [1.121, 7.986, 8.984], [9.954, 1.015, 9.663], [7.058, 3.302, 5.732], [7.688, 8.996, 10.6], [4.231, 5.419, 9.359], [5.545, 3.432, 5.116], [0.199, 7.421, 7.629], [8.398, 1.111, 13.054], [7.347, 9.179, 14.639], [6.695, 2.956, 18.77], [4.194, 3.927, 22.286], [0.312, 3.93, 23.76], [5.115, 9.233, 19.504], [5.349, 5.714, 19.741], [5.609, 5.682, 21.803], [3.08, 5.677, 21.998], [2.754, 0.426, 23.808], [7.478, 5.698, 15.966], [6.857, 2.176, 23.386], [3.167, 4.872, 17.196], [8.331, 5.677, 21.998], [6.858, 9.175, 23.386], [2.383, 0.194, 18.095], [3.453, 2.91, 18.025], [4.093, 3.887, 15.557], [8.003, 7.425, 23.81], [5.563, 3.93, 23.758], [5.606, 2.18, 21.801], [3.891, 10.032, 16.794], [1.609, 9.174, 23.388], [10.471, 6.267, 15.398], [9.555, 7.335, 20.056], [1.608, 5.676, 23.389], [4.195, 7.427, 22.287], [4.442, 7.408, 20.193], [0.593, 1.804, 18.87], [1.608, 2.176, 23.386], [0.312, 0.43, 23.76], [9.535, 5.432, 17.822], [9.445, 3.927, 22.286], [9.444, 7.428, 22.286], [0.312, 7.431, 23.762], [0.358, 2.18, 21.803], [0.379, 1.368, 15.904], [9.552, 0.195, 20.181], [10.475, 5.652, 19.614], [7.518, 4.726, 17.775], [3.081, 9.176, 21.998], [0.52, 9.084, 18.779], [4.686, 2.3, 14.617], [8.004, 0.425, 23.809], [4.405, 3.991, 20.164], [8.857, 9.044, 18.773], [9.538, 3.997, 20.144], [2.753, 7.424, 23.811], [3.08, 2.178, 21.997], [6.097, 3.58, 13.93], [8.33, 9.177, 21.998], [10.092, 4.424, 16.009], [2.754, 3.926, 23.812], [3.307, 6.328, 15.745], [9.444, 0.428, 22.285], [6.94, 8.782, 19.155], [4.906, 2.187, 19.254], [9.826, 9.67, 14.25], [4.193, 0.427, 22.285], [5.562, 0.431, 23.759], [0.359, 5.681, 21.804], [8.33, 2.178, 21.996], [5.562, 7.43, 23.762], [1.089, 0.073, 19.792], [0.358, 9.18, 21.802], [9.221, 8.277, 16.958], [7.229, 5.768, 19.37], [6.859, 5.676, 23.388], [5.609, 9.18, 21.803], [8.739, 3.151, 17.081], [4.191, 0.48, 20.22], [8.004, 3.926, 23.811], [1.756, 1.934, 17.248], [5.194, 5.252, 17.666], [5.296, 7.002, 13.296], [8.485, 0.343, 17.868], [4.732, 9.076, 15.126], [2.174, 9.081, 15.483], [3.998, 8.509, 17.969], [3.177, 1.274, 15.723], [8.696, 7.46, 15.008], [3.212, 6.153, 11.632], [1.497, 0.356, 14.192], [1.44, 3.878, 16.512], [8.847, 2.088, 19.232], [1.783, 5.797, 18.483], [8.553, 0.992, 15.768], [3.125, 7.696, 13.957], [5.548, 10.134, 12.857], [9.408, 3.549, 14.361], [5.501, 5.504, 15.089], [8.048, 3.587, 12.673], [1.123, 7.693, 17.012]]}, "run_times": ["melt and quench of 2 cells with the learned potential PET-MAD, 64 runs (164 atoms): 2,555 to 6,030 s each on 4 vCPUs (AMD EPYC, Intel Xeon).", "r²SCAN relaxation, 128 runs (164 atoms): 91 to 1,056 s each on 16 vCPUs (AMD EPYC, Intel Xeon).", "HSE06 single point, 4 runs (164 atoms): 394 to 1,043 s each on 16 vCPUs (AMD EPYC, Intel Xeon)."]}